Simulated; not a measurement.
{"formula": "K3AuSn4", "space_group": "Pmmn", "property": "Mössbauer parameters", "of": {"nucleus": "119Sn"}, "method": {"name": "r²SCAN", "program": "dft", "known_error": "In our tests its isomer shifts missed 27 measured ones by 0.12 mm/s on average, and its splittings were typically a quarter off, and too large for tin(II)."}, "notes": ["The parameters are for atoms at rest. Velocities are for the γ ray of 23.87 keV. The splitting has the sign of eQVzz, for the excited level's tabulated quadrupole moment Q of −132 mb (Stone, IAEA, INDC(NDS)-0833, 2021). A site's number counts its element's sites in the structure's order.", "The isomer shift is against CaSnO₃ or SnO₂, from the density at the nucleus by a straight line that is fitted to the measured shifts of 27 sites. How well it ranks similar crystals hasn't been tested.", "Spin–orbit coupling is left out, which can move the gradients at and beside Au and Sn. In our tests it moved some heavy elements' by next to nothing, and Bi's in Bi₂Se₃ by over half.", "Where the asymmetry is near 1, the signs and Vzz's axis say little.", "The remaining notes are on the crystal's structure and ground state.", "In an intermetallic compound, boride, carbide or silicide of a transition metal, the gap in r²SCAN can be too wide as well as too narrow."], "structure": {"origin_choice": 2, "cell": {"a": 6.995, "b": 12.625, "c": 6.582}, "sites": [["K", "2a", 0.25, 0.25, 0.0616], ["K", "4e", 0.25, 0.005, 0.6698], ["Au", "2b", 0.25, 0.75, 0.8142], ["Sn", "4e", 0.25, 0.6268, 0.1665], ["Sn", "4f", 0.5257, 0.25, 0.5391]], "relaxed_in": "r²SCAN", "starting_structure": "a calculated one from the Materials Project"}, "values": {"sites": {"Sn1": {"isomer_shift_mm_per_s": 2.31, "quadrupole_splitting_mm_per_s": -0.57, "Vzz_1e21_V_per_m2": 6.09, "asymmetry": 0.91, "Vzz_axis": "towards a neighbouring Sn"}, "Sn2": {"isomer_shift_mm_per_s": 2.35, "quadrupole_splitting_mm_per_s": -0.64, "Vzz_1e21_V_per_m2": 7.73, "asymmetry": 0.08, "Vzz_axis": "along a (towards a neighbouring Sn)"}}, "mean_isomer_shift_mm_per_s": 2.33}, "ground_state": {"method": "r²SCAN", "program": "dft", "energy_above_hull_meV_per_atom": 0, "magnetic_order": "none"}, "notes_on_the_results": {"notes": ["By Löwdin's projections, Sn1's valence shell holds 1.63 s and 2.87 p electrons, of which the p orbital along the axis of Vzz holds 0.91 electrons, and the two across it 0.98 each on average; Sn2's valence shell holds 1.64 s and 2.90 p electrons, of which the p orbital along the axis of Vzz holds 0.88 electrons, and the two across it 1.01 each on average. These counts move charge from anions to cations, so they compare only between sites with like neighbours, and to about 0.03 electron. In our tests an imbalance of under 0.2 electron followed the gradient poorly. In a few test crystals an s electron was worth about +3.6 mm/s of shift, and a p electron −0.4."]}, "run_times": {"this_property": ["r²SCAN single point with electric field gradients (16 atoms, 64 k-points): 43 s on 4 vCPUs (AMD EPYC).", "r²SCAN single point (16 atoms, 64 k-points): 42 s on 4 vCPUs (AMD EPYC).", "Together these used 5.7 vCPU-minutes."]}}